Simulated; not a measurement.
{"material": "amorphous SiO₂/largely crystalline HfO₂ with an oxide layer of Ga, at 3.6×10¹⁴ cations/cm²", "family": "thinner and thicker dipole layers between amorphous silica and largely crystalline hafnia", "design": {"dopant": "Ga", "codopant": null, "share": 50, "cations": 4}, "added_cations_1e14_per_cm2": {"Ga": 3.63}, "method": "Learned potentials made this structure. NEP89 quenched the two films, and PET-MAD relaxed them, and then, with every mass set to 25 u, melted the middle of the stack at 5000 K, held it at 3200 K for 4.5 ps, cooled it to 1400 K in 9 ps and then to 100 K, and relaxed it. r²SCAN at 500 eV (PAW, Γ point, dipole correction) then relaxed it for up to 12 steps, towards 0.12 eV/Å. Atoms tagged 0 stayed where the potentials put them, and those tagged 2 moved as one body. The undoped stacks' and crystalline oxides' values were calculated beforehand in the DFT code, with the same PAW files. A threshold shift is the vacuum step of a blank, which is the same stack with a layer of HfO₂, less this stack's. The blank's layer has as many cations as this one. What HSE06 adds to the blank is taken from a blank with eight. No cell was tested for whether bonds still join the silica to the hafnia.", "check_against_measurements": "At this dose the method failed its check. With La, Al and Y, mean shifts from the blank were 0.165 V off, where predicting no shift gives 0.166, though the three came out in the measured order. From the stack with no layer, which wasn't the check's zero, they were 0.05 V off. The measured values were interpolated or scaled from other doses, and the other elements and quantities are unchecked at this one. No measured shift was compared for Ga.", "limits": "There is no silicon channel, gate metal or fixed charge, and the layer was put at the interface by hand. The potentials have no explicit long-range electrostatics. PET-MAD's energies favour large dipoles more than r²SCAN's do, so it probably exaggerates differences between layers. The slab's free faces can set its gap. The melt's height is fixed by an assumed volume for each oxide, which the added thickness mostly repeats.", "note": "This is one small glass. Its step scatters from glass to glass by 0.6 to 1.2 V, depending on the layer, so only the mean of many is a prediction. A state's shares are as the DFT code divides it among the atoms, and another division would give other shares.", "zero_of_the_shifts": "The blank only adds HfO₂ to HfO₂, which should shift nothing, yet its vacuum step lies 0.21 ± 0.05 V from that of the stack with no layer, for an unknown cause. So the zero of these shifts is unsure by about that much, and those from the blank were mostly more negative than the measured ones.", "threshold_shift_of_all_cells_V": {"mean": 0.1, "standard_error": 0.074, "cells": 126, "mean_from_the_stack_with_no_layer": 0.311}, "r2SCAN": {"vacuum_step_hafnia_less_silica_eV": -1.097, "slab_gap_eV": 4.456, "highest_filled_state_shares": {"O": 0.94, "Si": 0.0, "Hf": 0.05, "Ga": 0.01}, "lowest_empty_state_shares": {"O": 0.4, "Si": 0.0, "Hf": 0.6, "Ga": 0.0}, "threshold_shift_V": -0.69, "largest_force_left_eV_per_angstrom": 0.119, "dopants": {"Ga": {"effective_coordination_number": 3.81, "oxygen_bond_angstrom": 1.86, "share_of_its_oxygens_on_Si": 0.29, "share_of_its_oxygens_on_Hf": 0.64}}, "Si_O_Si_bridges": 42, "oxygens_on_one_Si": 12, "O_O_bonds": 0}, "structure_from_the_learned_potentials": {"cell_angstrom": [10.5, 10.5, 28.0], "elements": "O O O O O Si Si O Si Si Si Si O O O O O O Si O O O Si O Si Si O Si Si O O O O O O Si O O O O Si O O O O Si Si Si O O O Si Si Si O O O O O O O Si O O O Si O O Si Si O O Hf O O O Hf Hf O O O O Hf O O Hf O O Hf O Hf O O O Hf O O O O O Hf Hf O O O O O O O Hf O O O O O O O Hf Hf Hf Hf O O O O O Hf O O Hf Hf O O Hf Hf O O Hf Hf O Hf Hf O O O O O Ga Ga O O Ga Ga O", "tags": "0001110111010010110000111011001110100011000101001010110000100111100011111221121121211121112222111222211222222112111211222111222222121121121112211111111111", "positions_angstrom": [[0.65, 7.372, 8.887], [7.923, 1.244, 9.116], [8.606, 9.774, 6.103], [1.03, 3.546, 17.147], [1.528, 2.946, 10.275], [7.268, 7.053, 10.268], [7.054, 9.508, 6.545], [5.904, 7.936, 10.484], [8.155, 2.866, 9.482], [4.564, 8.027, 11.421], [3.577, 5.791, 7.478], [3.998, 0.521, 12.434], [9.646, 9.429, 8.41], [1.666, 3.479, 5.551], [8.702, 7.801, 10.355], [0.365, 2.667, 7.649], [8.006, 3.943, 13.028], [3.199, 7.43, 10.681], [6.63, 6.561, 7.281], [2.725, 1.775, 7.172], [2.504, 6.864, 6.878], [7.392, 6.573, 8.725], [0.412, 3.936, 10.932], [0.343, 1.022, 11.575], [4.128, 5.589, 12.889], [6.426, 0.661, 8.853], [5.781, 0.665, 10.329], [7.124, 5.26, 12.884], [10.016, 9.482, 6.842], [9.395, 3.806, 5.778], [9.468, 3.459, 10.251], [7.175, 5.855, 11.363], [5.212, 1.788, 12.472], [0.58, 0.2, 6.659], [6.812, 3.09, 10.438], [1.262, 1.297, 7.662], [8.175, 3.65, 8.091], [7.003, 2.709, 5.852], [4.792, 7.058, 12.703], [1.077, 5.431, 10.77], [0.353, 3.848, 6.502], [1.536, 0.612, 9.09], [5.041, 6.431, 7.569], [3.594, 5.018, 11.462], [3.737, 4.37, 6.732], [0.165, 10.052, 12.345], [5.783, 1.675, 6.161], [3.136, 2.977, 6.167], [6.816, 2.519, 15.048], [4.432, 2.27, 5.434], [2.442, 0.957, 16.6], [7.929, 3.869, 6.504], [2.64, 5.875, 10.442], [1.601, 1.364, 10.551], [6.676, 9.743, 8.118], [6.801, 7.912, 6.376], [5.627, 1.62, 7.795], [6.175, 0.134, 5.719], [1.458, 9.679, 13.194], [0.434, 5.36, 7.119], [0.163, 8.031, 6.426], [10.047, 8.409, 9.65], [0.144, 9.088, 11.013], [4.447, 9.533, 11.984], [2.962, 1.014, 11.311], [0.928, 6.899, 7.332], [2.892, 5.455, 8.909], [7.207, 5.324, 6.394], [6.478, 1.759, 11.355], [10.276, 3.606, 16.099], [10.389, 7.539, 14.417], [5.503, 4.669, 13.248], [9.248, 2.422, 13.145], [1.594, 0.072, 20.553], [10.338, 8.177, 22.564], [6.847, 6.467, 18.904], [6.796, 7.872, 17.154], [3.341, 1.488, 21.037], [3.014, 9.244, 18.423], [10.353, 1.318, 18.932], [6.843, 0.118, 22.508], [3.341, 1.22, 18.98], [10.339, 6.737, 21.04], [8.393, 0.657, 16.663], [3.604, 0.6, 13.969], [8.459, 5.211, 18.338], [5.09, 7.851, 20.75], [8.052, 8.663, 15.634], [1.474, 0.145, 18.34], [5.184, 1.584, 17.044], [5.091, 9.324, 22.138], [8.602, 5.323, 20.554], [3.341, 0.119, 22.51], [8.588, 7.849, 20.752], [1.392, 6.414, 14.96], [3.831, 3.288, 15.137], [8.923, 3.614, 17.074], [6.837, 8.177, 22.566], [5.09, 2.603, 20.746], [6.842, 5.368, 22.509], [5.091, 4.074, 22.137], [1.693, 5.016, 18.386], [7.476, 6.376, 13.953], [10.344, 5.368, 22.514], [3.341, 5.369, 22.511], [3.342, 8.179, 22.564], [8.602, 0.071, 20.554], [1.593, 5.321, 20.554], [10.343, 0.117, 22.511], [2.148, 10.111, 15.016], [10.341, 5.789, 18.78], [8.591, 2.6, 20.751], [8.262, 6.394, 16.753], [5.11, 9.085, 17.004], [10.457, 5.029, 15.316], [1.59, 7.85, 20.753], [5.131, 6.507, 16.964], [3.483, 7.745, 17.255], [3.339, 6.739, 21.039], [6.838, 6.738, 21.04], [1.591, 9.324, 22.139], [3.356, 6.401, 18.934], [6.672, 3.963, 18.112], [3.535, 3.918, 18.0], [5.096, 0.076, 20.553], [10.343, 2.927, 22.561], [8.591, 9.323, 22.139], [6.839, 2.928, 22.563], [1.594, 2.6, 20.75], [1.593, 4.073, 22.138], [8.847, 10.356, 18.528], [3.343, 2.928, 22.563], [0.42, 10.125, 15.99], [5.089, 5.141, 18.459], [6.84, 1.49, 21.038], [7.229, 9.123, 18.539], [9.988, 2.441, 15.007], [8.594, 4.073, 22.138], [4.995, 0.123, 18.42], [6.881, 1.2, 18.876], [7.15, 2.259, 16.971], [10.342, 1.487, 21.037], [5.092, 5.324, 20.552], [2.664, 8.237, 15.453], [7.808, 1.379, 12.116], [2.891, 5.691, 13.889], [9.51, 10.5, 13.463], [9.24, 10.075, 15.31], [8.788, 6.978, 15.029], [1.921, 6.316, 16.888], [0.187, 3.614, 12.482], [3.517, 2.471, 16.731], [5.277, 2.877, 14.21], [10.46, 9.274, 18.483]]}, "structure_after_r2SCAN": {"cell_angstrom": [10.5, 10.5, 28.0], "elements": "O O O O O Si Si O Si Si Si Si O O O O O O Si O O O Si O Si Si O Si Si O O O O O O Si O O O O Si O O O O Si Si Si O O O Si Si Si O O O O O O O Si O O O Si O O Si Si O O Hf O O O Hf Hf O O O O Hf O O Hf O O Hf O Hf O O O Hf O O O O O Hf Hf O O O O O O O Hf O O O O O O O Hf Hf Hf Hf O O O O O Hf O O Hf Hf O O Hf Hf O O Hf Hf O Hf Hf O O O O O Ga Ga O O Ga Ga O", "tags": "0001110111010010110000111011001110100011000101001010110000100111100011111221121121211121112222111222211222222112111211222111222222121121121112211111111111", "positions_angstrom": [[0.65, 7.372, 8.887], [7.923, 1.244, 9.116], [8.606, 9.774, 6.103], [1.495, 2.994, 17.01], [1.626, 2.886, 10.312], [7.333, 6.993, 10.276], [7.054, 9.508, 6.545], [5.954, 7.819, 10.529], [8.208, 2.856, 9.482], [4.633, 7.88, 11.478], [3.577, 5.791, 7.478], [4.13, 0.415, 12.392], [9.646, 9.429, 8.41], [1.666, 3.479, 5.551], [8.727, 7.805, 10.362], [0.365, 2.667, 7.649], [8.187, 3.76, 12.935], [3.243, 7.326, 10.769], [6.63, 6.561, 7.281], [2.725, 1.775, 7.172], [2.504, 6.864, 6.878], [7.392, 6.573, 8.725], [0.482, 3.847, 10.963], [0.522, 0.911, 11.642], [4.353, 5.313, 12.773], [6.426, 0.661, 8.853], [5.817, 0.609, 10.332], [7.308, 5.067, 12.789], [10.016, 9.482, 6.842], [9.395, 3.806, 5.778], [9.564, 3.416, 10.197], [7.331, 5.736, 11.302], [5.397, 1.628, 12.5], [0.58, 0.2, 6.659], [6.902, 3.03, 10.502], [1.262, 1.297, 7.662], [8.175, 3.65, 8.091], [7.003, 2.709, 5.852], [4.884, 6.85, 12.718], [1.184, 5.34, 10.854], [0.353, 3.848, 6.502], [1.536, 0.612, 9.09], [5.041, 6.431, 7.569], [3.813, 4.875, 11.304], [3.737, 4.37, 6.732], [0.348, 9.882, 12.291], [5.783, 1.675, 6.161], [3.136, 2.977, 6.167], [7.335, 2.126, 14.842], [4.432, 2.27, 5.434], [2.829, 0.417, 16.485], [7.929, 3.869, 6.504], [2.73, 5.775, 10.466], [1.722, 1.304, 10.566], [6.676, 9.743, 8.118], [6.801, 7.912, 6.376], [5.627, 1.62, 7.795], [6.175, 0.134, 5.719], [1.656, 9.425, 13.068], [0.434, 5.36, 7.119], [0.163, 8.031, 6.426], [10.057, 8.39, 9.622], [0.264, 9.024, 10.924], [4.547, 9.392, 12.023], [3.128, 0.928, 11.239], [0.928, 6.899, 7.332], [2.892, 5.455, 8.909], [7.207, 5.324, 6.394], [6.622, 1.638, 11.344], [10.722, 3.091, 16.0], [10.699, 7.058, 14.208], [5.73, 4.431, 13.136], [9.355, 2.18, 13.159], [2.05, -0.529, 20.362], [10.794, 7.576, 22.372], [7.276, 5.941, 18.716], [7.17, 7.324, 16.992], [3.797, 0.888, 20.846], [3.419, 8.63, 18.227], [10.778, 0.707, 18.743], [7.298, -0.482, 22.317], [3.841, 0.626, 18.771], [10.795, 6.136, 20.849], [8.8, 0.194, 16.527], [3.699, 0.48, 13.912], [8.907, 4.703, 18.157], [5.546, 7.251, 20.558], [8.449, 8.223, 15.588], [1.901, -0.477, 18.183], [5.664, 0.968, 16.827], [5.546, 8.724, 21.947], [9.057, 4.723, 20.363], [3.796, -0.481, 22.318], [9.043, 7.249, 20.561], [1.69, 5.959, 14.834], [4.41, 2.976, 15.357], [9.382, 3.073, 16.991], [7.292, 7.577, 22.375], [5.546, 2.002, 20.555], [7.298, 4.767, 22.318], [5.546, 3.474, 21.946], [2.141, 4.49, 18.22], [7.652, 6.152, 13.898], [10.799, 4.768, 22.322], [3.796, 4.769, 22.32], [3.797, 7.579, 22.373], [9.057, -0.529, 20.363], [2.049, 4.721, 20.363], [10.798, -0.483, 22.32], [2.464, 9.662, 14.868], [10.783, 5.274, 18.608], [9.047, 2.0, 20.56], [8.667, 5.87, 16.565], [5.508, 8.529, 16.759], [10.851, 4.534, 15.26], [2.046, 7.249, 20.562], [5.551, 5.948, 16.761], [3.891, 7.191, 17.013], [3.795, 6.139, 20.847], [7.294, 6.138, 20.849], [2.047, 8.724, 21.948], [3.807, 5.859, 18.736], [7.103, 3.445, 17.936], [3.949, 3.332, 18.014], [5.551, -0.525, 20.362], [10.798, 2.327, 22.37], [9.047, 8.723, 21.948], [7.295, 2.328, 22.371], [2.049, 2.0, 20.558], [2.049, 3.473, 21.947], [9.263, 9.783, 18.341], [3.799, 2.327, 22.372], [0.769, 9.637, 15.843], [5.504, 4.594, 18.271], [7.296, 0.89, 20.847], [7.5, 8.659, 18.368], [10.382, 1.975, 14.88], [9.05, 3.473, 21.947], [5.531, -0.491, 18.221], [7.342, 0.692, 18.703], [7.572, 1.766, 16.823], [10.798, 0.886, 20.846], [5.548, 4.724, 20.361], [2.986, 7.754, 15.256], [7.976, 1.18, 12.016], [3.139, 5.16, 13.777], [9.652, 10.169, 13.38], [9.585, 9.65, 15.173], [9.11, 6.576, 14.87], [2.338, 5.787, 16.719], [0.237, 3.454, 12.486], [3.954, 1.874, 16.759], [5.695, 2.612, 14.213], [10.848, 8.672, 18.286]]}, "run_times": ["melt and quench of 2 cells with the learned potential PET-MAD, 64 runs (154 atoms): 1,950 to 4,652 s each on 4 vCPUs (AMD EPYC, Intel Xeon).", "r²SCAN relaxation, 128 runs (154 atoms): 86 to 663 s each on 16 vCPUs (AMD EPYC, Intel Xeon).", "HSE06 single point, 4 runs (154 atoms): 330 to 685 s each on 16 vCPUs (AMD EPYC, Intel Xeon)."]}